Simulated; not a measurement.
{"formula": "Mg2Sn3O8", "space_group": "C2/m", "property": "band gap", "method": {"name": "HSE06, without phonons or spin–orbit coupling, but for the values that name the coupling", "program": "dft"}, "notes": ["The change that spin–orbit coupling makes to the gap is from HSE06 made self-consistent with it.", "Coordinates of k are in the reciprocal axes of the conventional cell."], "values": {"band_gap_eV": 4.17, "gap_type": "indirect", "valence_top_at": "zone-boundary point k = (0.5, 0.5, −0.5)", "conduction_bottom_at": "Γ", "least_direct_gap_eV": 4.37, "least_direct_gap_at": "Γ", "band_gap_with_spin_orbit_eV": 4.17, "least_direct_gap_with_spin_orbit_eV": 4.37}, "structure": {"cell": {"a": 10.017, "b": 6.127, "c": 5.353, "beta": 100.27}, "sites": [["Mg", "4i", 0.2951, 0, 0.9226], ["Sn", "2a", 0, 0, 0], ["Sn", "4h", 0, 0.2576, 0.5], ["O", "4i", 0.1046, 0, 0.364], ["O", "4i", 0.3946, 0, 0.6333], ["O", "8j", 0.124, 0.2271, 0.8625]], "relaxed_in": "r²SCAN", "starting_structure": "a calculated one from the Materials Project"}, "ground_state": {"method": "r²SCAN", "program": "dft", "energy_above_hull_meV_per_atom": 90, "band_gap_eV": 3.13, "band_gap_with_spin_orbit_eV": 3.13, "magnetic_order": "none"}, "notes_on_the_results": {"notes": ["The remaining notes are on the crystal's structure and ground state.", "Another structure of this formula, one from the Materials Project in space group P6_3mc, lies 24 meV per atom below the crystal."], "on_the_method": {"known_error": "In our tests on crystals other than halides to which it gave 4 to 6 eV, HSE06 missed 14 measured band gaps by 0.4 eV on average, nearly always too narrow, and 28 edges of absorption by as much, either way."}}, "run_times": {"this_property": ["HSE06 single point with band energies, 2 runs (13 atoms): 8 s (3×3×3 k-mesh, bands at 2 k-points) and 19 s (36 k-points, bands at 6 k-points) on 16 vCPUs (AMD EPYC).", "HSE06+SOC single point with band energies (13 atoms, 3×3×3 k-mesh, bands at 2 k-points): 77 s on 16 vCPUs (AMD EPYC).", "Together these used 28 vCPU-minutes."]}}